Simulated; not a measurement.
{"formula": "Hf3NiRu2GaAl2", "space_group": "Amm2", "property": "Mössbauer parameters", "of": {"nucleus": "99Ru"}, "method": {"name": "r²SCAN", "program": "dft", "known_error": "In our tests its isomer shifts missed 11 measured ones by 0.06 mm/s on average, of a range of 1.9."}, "notes": ["The parameters are for atoms at rest. Velocities are for the γ ray of 89.4 keV. The coupling is eQVzz, for the excited level's tabulated quadrupole moment Q of +231 mb (Stone, IAEA, INDC(NDS)-0833, 2021).", "The isomer shift is against Ru metal, from the density at the nucleus by a straight line that is fitted to the measured shifts of 11 sites. Four of those are complex ions, which we calculated in salts of our own choice. We haven't compared this nucleus's calculated couplings with measured ones.", "Spin–orbit coupling is left out, which can move the gradients at and beside Hf. In our tests it moved some heavy elements' by next to nothing, and Bi's in Bi₂Se₃ by over half."], "structure": {"cell": {"a": 3.306, "b": 12.383, "c": 7.13}, "sites": [["Hf", "2a", 0, 0, 0], ["Hf", "4d", 0, 0.1975, 0.3947], ["Ni", "2a", 0, 0, 0.597], ["Ru", "4e", 0.5, 0.1689, 0.0933], ["Ga", "2b", 0.5, 0, 0.3421], ["Al", "4e", 0.5, 0.1249, 0.7233]], "relaxed_in": "r²SCAN", "starting_structure": "a calculated one from the Open Quantum Materials Database"}, "values": {"sites": {"Ru": {"isomer_shift_mm_per_s": 0.07, "quadrupole_coupling_mm_per_s": 0.6, "Vzz_1e21_V_per_m2": 7.71, "asymmetry": 0.21, "Vzz_axis": "along a"}}}, "ground_state": {"method": "r²SCAN", "program": "dft", "energy_above_hull_meV_per_atom": 60, "magnetic_order": "none"}, "notes_on_the_results": {"notes": ["By Löwdin's projections, Ru's d orbitals hold 7.44 electrons, and dxy + dx²−y² − (dxz + dyz)/2 − dz² is +0.05, with z along the axis of Vzz. These counts move charge from anions to cations, so they compare only between sites with like neighbours, and to about 0.03 electron. A positive imbalance makes Vzz more positive, but uneven p orbitals, which aren't counted, often outweigh it."]}, "run_times": {"this_property": ["r²SCAN single point with electric field gradients, 2 runs (9 atoms): 31 s (1,344 k-points) and 43 s (2,688 k-points) on 16 vCPUs (AMD EPYC).", "r²SCAN single point (9 atoms, 600 k-points): 61 s on 4 vCPUs (AMD EPYC).", "Together these used 24 vCPU-minutes."]}}